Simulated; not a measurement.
{"formula": "Tl3V5O14", "space_group": "P31m", "property": "lattice thermal conductivity", "of": {"temperature_K": 300}, "method": {"name": "the phonons' Boltzmann equation with three-phonon, four-phonon and isotope scattering, and wave-like tunnelling between branches, on forces from r²SCAN", "program": "The DFT code, phono3py 4.13 and FourPhonon 1.3, with our own scripts for the force constants", "known_error": "In our tests near 300 K, some in PBEsol, crystals that were too anharmonic for this method or had imaginary modes came out at 0.3 to 4 times the measured value."}, "notes": ["An element's sites are numbered in the order in which the structure lists them.", "Wavevectors q are in the reciprocal axes of the conventional cell.", "The vibrations are calculated without spin–orbit coupling, which can shift them with such heavy atoms.", "The remaining notes are on the crystal's structure and ground state.", "In our tests on thirteen oxides of pentavalent V, the gap in r²SCAN was from 13% narrower than the measured one to 30% wider, and more often wider."], "caution": "Some of these results are doubtful; see the notes after them.", "values": {"conductivity_W_per_m_K": null}, "structure": {"cell": {"a": 8.685, "c": 5.183}, "sites": [["Tl", "3c", 0.3889, 0, 0], ["V", "2b", "1/3", "2/3", 0.4713], ["V", "3c", 0.7719, 0, 0.4792], ["O", "2b", "1/3", "2/3", 0.7857], ["O", "3c", 0.1676, 0, 0.409], ["O", "3c", 0.7539, 0, 0.7856], ["O", "6d", 0.1688, 0.7072, 0.3558]], "relaxed_in": "r²SCAN", "starting_structure": "a measured one from the Crystallography Open Database"}, "ground_state": {"method": "r²SCAN", "program": "dft", "energy_above_hull_meV_per_atom": 0, "magnetic_order": "none"}, "notes_on_the_results": {"notes": ["The conductivity isn't settled, since the calculation gives its phonons a mean width of 8.0% of their frequencies, which is too wide for the method, whose limit is 8%. That width may be the method's error, since the crystal has stiff bonds, with phonons up to 1049 cm⁻¹, and where such bonds swing, as in a molecular ion, this method can overstate four-phonon scattering. Without four-phonon scattering, whose calculated rates are unsure once they are so high, the mean width would be 5.0%. The fitted force constants give no imaginary phonon.", "The solution itself came to 0.92 W/(m K), as a mean over directions. That and the figures below may be far off, and count as no values. In our tests, crystals that were too anharmonic mostly came out at 0.4 to 0.9 times their measured conductivities, but CuI at 4 times. The force constants were fitted to the forces in 64 randomly displaced supercells, with Born charges found by perturbation theory with r²SCAN.", "By direction, the solution came to 1.17 W/(m K) in the plane of a and b, and 0.41 along c.", "The heat capacity is 2.05 MJ/(m³ K). In displacements as large as classical thermal motion's, the cubic forces are 15% of the harmonic ones. The strongest bonds set that figure, which says little of a loosely held atom. Over all the modes, most of which carry little heat, the phonons' widths are on average 8.0% of their frequencies, and would be 5.0% without four-phonon scattering. Four-phonon collisions make 26% of the scattering of those that carry the heat.", "Half of the heat is carried by phonons below 131 cm⁻¹, and nine tenths below 509, in a spectrum that reaches 1049 and whose widest gap runs from 524 to 650. Half is carried by free paths of over 1.2 nm, in modes that hold 4.0% of the heat capacity. Half is carried by phonons that are faster than 1.7 km/s, and half by those that live longer than 0.59 ps. These medians follow whichever modes still carry the heat, so more scattering can raise them. Those figures are of the mean over directions. In the worst one, half of the heat is carried by modes that hold 0.20% of the heat capacity, and the carriers' velocities have a median component that way of 1.6 km/s, and their lifetimes a median of 5.4 ps. In the best, those are 2.5%, 1.4 km/s and 0.54 ps.", "By frequency, in steps of 100 cm⁻¹ from zero, the shares of the heat are 46, 19, 14, 8, 3, 0, 1 and 5%, with 4% above 800. By branch, counted from the lowest at each wavevector, the first 6 carry 17, 11, 6, 1, 1 and 1%, and the other 60 together 63%.", "These are the 8 modes with the largest shares of the heat on this mesh of 275 wavevectors, each with its number of equivalent wavevectors, its frequency, speed and lifetime, and their joint share: branch 1 at q = (1/5, 0, 1/11), ×12, 14 cm⁻¹, 2.0 km/s, 7.9 ps, 7.1%; branch 3 at q = (0, 0, 1/11), ×2, 16 cm⁻¹, 2.5 km/s, 27 ps, 5.2%; branch 1 at q = (1/5, 0, 0), ×6, 16 cm⁻¹, 1.9 km/s, 9.5 ps, 4.8%; branch 2 at q = (1/5, 0, 1/11), ×12, 20 cm⁻¹, 1.5 km/s, 5.9 ps, 2.9%; branch 2 at q = (1/5, 0, 0), ×6, 18 cm⁻¹, 1.7 km/s, 7.2 ps, 2.9%; branch 1 at q = (1/5, 0, 2/11), ×12, 17 cm⁻¹, 1.3 km/s, 5.6 ps, 1.7%; branch 57 at q = (1/5, 0, 2/11), ×12, 752 cm⁻¹, 10 km/s, 0.24 ps, 1.5%; branch 57 at q = (1/5, 0, 1/11), ×12, 803 cm⁻¹, 13 km/s, 0.17 ps, 1.4%. The modes nearest Γ also stand for the longer waves that the mesh misses, so their shares, and those of the lowest frequencies, depend on the mesh. The four-phonon rates are sampled at random, so the lifetime and share of a mode that is scattered mostly that way can be far off.", "It would be 18% higher without four-phonon scattering, the same with one isotope of each element, and the same by relaxation times, which treat every collision as resisting the flow. Tunnelling between modes gives 58% of it, or 0.53 W/(m K), which is left out of the shares of the heat above. Our own correction for the longest sound waves, which phono3py's mesh samples poorly, gives 4% of the conductivity. In grains of 100 nm, whose walls scatter every phonon, it is 0.89 W/(m K), or 97% as much. That includes 0.53 W/(m K) of tunnelling, which was calculated again with the walls' scattering added to the modes' widths. Of the heat in those grains, tunnelling aside, half is carried below 155 cm⁻¹ and nine tenths below 663, and the lowest three branches carry 30%. With tunnelling, the conductivity within such a grain is 1.15 W/(m K) along a, 1.15 along b and 0.38 along c. Tunnelling isn't calculated again for the mean values without four-phonon scattering and with one isotope of each element, but is held at 0.53 W/(m K).", "By the fitted force constants, the lowest optical mode at Γ is 31 cm⁻¹, moving the atoms mostly perpendicular to c, with 99% of its kinetic energy on Tl; and the lowest mode of the waves that double the cell, at L, is 23 cm⁻¹, with 71% of its kinetic energy on Tl, 16% on O and 13% on V (13% on V2). Under 40 cm⁻¹ the fit can be off by tens of cm⁻¹, and can hide a weak instability. A mode can be low because its atoms are heavy, so these shares needn't show which atom is held most loosely.", "At 300 K its phonons are strongly damped. Heat then also shifts their frequencies, which is left out, and can change the value by a third or more. The widths and the four-phonon share may be too high, and the conductivity too low, since the crystal has stiff bonds, with phonons up to 1049 cm⁻¹, and where such bonds swing, as in a molecular ion, this method can overstate four-phonon scattering.", "A separate calculation of its harmonic spectrum, by frozen waves, found no imaginary mode at its own wavevectors."]}, "run_times": {"this_property": ["Drawing of randomly displaced supercells: 3 s on 4 vCPUs (AMD EPYC).", "r²SCAN single point, 66 runs: from 8 s (66 atoms, 4 k-points) to 33 s (110 atoms, 2×2×2 k-mesh) on 16 vCPUs (AMD EPYC), summing to 16 min.", "r²SCAN single point, 2 runs (88 atoms, 2 k-points): 23 s each on 4 vCPUs (AMD EPYC).", "r²SCAN DFPT permittivity and Born charges with their ground state (22 atoms, 54 k-points, further k-points of its own for the field's response): 20 s on 16 vCPUs (AMD EPYC).", "phono3py and FourPhonon, phonon Boltzmann transport with three-phonon scattering and randomly sampled four-phonon processes, after a fit of force constants to given forces (22 atoms, 275 three-phonon q-points): 4.5 min on 16 vCPUs (AMD EPYC).", "Together these used 5.5 vCPU-hours."]}}